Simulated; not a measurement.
{"formula": "MoSe2", "space_group": "P6_3/mmc", "property": "a dopant's or impurity's charge states, levels and formation energy", "of": {"defect": "La on Mo's site"}, "series": ["Guests on Mo's site in MoSe2 (P6_3/mmc)", "La on Mo's site in different crystals"], "results": {"r²SCAN+rVV10": {"method": {"name": "r²SCAN+rVV10 supercell at one k-point, searched from several starting structures in PBEsol, corrected for its size, and set against HSE06's band edges, with the energies of the states that are stable or nearly so from a larger supercell of 114 atoms at four k-points", "program": "VASP 6.6.1 for the supercells and the alignment of the band edges, and our DFT code for the host's permittivities, gap in HSE06 and competing phases, with our own scripts for the search, the relaxations and the size correction", "known_error": "As it's run here, 23 levels of single acceptors were 0.20 eV from measured ones on average, or 48% of their mean depth, and mostly too deep. It gave no value for 1 more, which may be the harder ones. The tests of the method as it's run here weren't blind: the calculation, and our rules for which values count, were refined after results on those cases had been seen, though nothing was fitted to them. With earlier builds and no larger supercell, a blind test missed our pass mark on 15 acceptors, whose depths were 0.20 eV from measured ones on average (75% of the mean depth), and mostly too large. Formation energies were checked only for 8 interstitial 3d metals in Si, and were 0.43 eV (16%) from measured ones on average, and mostly too low.", "formation_energies": "They are VASP's, all raised by 0.02 eV, which is our DFT code's difference from it on single points at a charge of −2, each with its own elements. That is because VASP's PAW files here are lighter."}, "values": {"host_band_gap_in_HSE06_eV": 1.39, "stable_charges": [0, -1, -2, -3], "transition_levels": [{"charges": "0/-1", "above_valence_band_eV": 0.41, "below_conduction_band_eV": 0.98}, {"charges": "-1/-2", "above_valence_band_eV": 0.69, "below_conduction_band_eV": 0.7}, {"charges": "-2/-3", "above_valence_band_eV": 1.06, "below_conduction_band_eV": 0.33}], "formation_energy_with_fermi_level_at_valence_band_top_eV": {"+1": 5.27, "0": 5.04, "-1": 5.46, "-2": 6.14, "-3": 7.2}, "formation_energy_with_fermi_level_in_mid_gap_eV": 4.75, "growth_for_these_energies": {"favours_the_defect": "most", "chemical_potentials_from_elements_at_0_K_eV": {"La": -5.51, "Mo": -1.67}, "in_equilibrium_with": ["solid LaSe₂ from the Materials Project"]}, "unpaired_electrons": {"0": 1, "-1": 2, "-2": 1, "-3": 0}, "capture_of_a_carrier": {"check_of_the_relaxation_energy": {"method": "r²SCAN+rVV10 in VASP, on its own structures, corrected for each cell's size", "in_the_first_supercell_at_one_k_point_eV": 0.02, "in_114_atoms_with_four_k_points_eV": 0.03}, "charge_before": 0, "captures": "electron", "zero_phonon_line_eV": 0.98, "relaxation_energy_eV": 0.02, "mean_phonon_energy_meV": null, "huang_rhys_factor": null, "classical_barrier_to_nonradiative_capture_eV": null, "emission_peak_if_radiative_eV": 0.96, "emission_width_at_300_K_eV": 0.08}}, "bader_charges": {"method": "Bader's partition of r²SCAN+rVV10's density in our DFT code, on VASP's structures and spins, in units of e. They are usually much smaller than formal charges.", "by_the_cell's_charge": {"0": {"guest": 1.51, "atom_that_it_replaces": 1.07, "nearest_neighbours": [{"element": "Mo", "count": 2, "mean_charge": 1.06, "in_the_perfect_crystal": 1.07}, {"element": "Se", "count": 6, "mean_charge": -0.64, "in_the_perfect_crystal": -0.53}]}, "−1": {"guest": 1.49, "atom_that_it_replaces": 1.07, "nearest_neighbours": [{"element": "Mo", "count": 6, "mean_charge": 1.03, "in_the_perfect_crystal": 1.07}, {"element": "Se", "count": 6, "mean_charge": -0.67, "in_the_perfect_crystal": -0.53}]}, "−2": {"guest": 1.46, "atom_that_it_replaces": 1.07, "nearest_neighbours": [{"element": "Mo", "count": 4, "mean_charge": 0.99, "in_the_perfect_crystal": 1.07}, {"element": "Se", "count": 6, "mean_charge": -0.7, "in_the_perfect_crystal": -0.53}]}, "−3": {"guest": 1.43, "atom_that_it_replaces": 1.07, "nearest_neighbours": [{"element": "Mo", "count": 6, "mean_charge": 0.97, "in_the_perfect_crystal": 1.07}, {"element": "Se", "count": 6, "mean_charge": -0.73, "in_the_perfect_crystal": -0.53}]}}}, "g0w0": {"method": "Our DFT code ran G₀W₀ from r²SCAN, without spin–orbit coupling, on the host's own cell, with a k-mesh of 5×5×2, and on the defect's closed shells, with the supercell's 54 sites and one k-point. A closed shell's quasiparticle gives the level with the atoms held, and our own code corrects that for the cell's size, taking its charge as a point. It also adds the change that treating the layers as dielectric slabs makes to r²SCAN+rVV10's level in that cell. VASP's energy of the relaxation that follows is added where an electron leaves, and subtracted where one arrives. A level that takes several electrons at once is the mean of its steps. These levels weren't converged in the cell's size or checked against measurements, and a d or f level can depend strongly on the functional from which G₀W₀ starts.", "host's_gap_eV": 1.3, "levels": {"(−2/−3)": {"r²SCAN+rVV10's_level_as_percent_of_HSE06's_gap": 76, "G₀W₀'s_level_above_its_valence_band_eV": 1.05, "as_percent_of_its_gap": 81, "steps": [{"from_charge": -3, "to_charge": -2, "G₀W₀'s_level_with_the_atoms_held_eV": 1.03, "r²SCAN+rVV10's_relaxation_energy_eV": 0.05, "change_in_a_larger_supercell_eV": -0.03}]}}}}, "HSE06": {"method": {"name": "HSE06 supercell at one k-point, with the atoms relaxed from where r²SCAN+rVV10 left them after a search in PBEsol, and corrected for its size, with r²SCAN+rVV10's changes of energy in a larger supercell of 114 atoms at four k-points", "program": "Our DFT code, after the semilocal runs in VASP 6.6.1, with our own scripts for the search, the relaxations and the size correction", "known_error": "As it's run here, 22 levels of single acceptors were 0.12 eV from measured ones on average, or 29% of their mean depth. It gave no value for 2 more, which may be the harder ones. The tests of the method as it's run here weren't blind: the calculation, and our rules for which values count, were refined after results on those cases had been seen, though nothing was fitted to them."}, "values": {"host_band_gap_eV": 1.41, "stable_charges": [0, -1, -2, -3], "transition_levels": [{"charges": "0/-1", "above_valence_band_eV": 0.35, "below_conduction_band_eV": 1.06}, {"charges": "-1/-2", "above_valence_band_eV": 0.59, "below_conduction_band_eV": 0.82}, {"charges": "-2/-3", "above_valence_band_eV": 0.98, "below_conduction_band_eV": 0.43}], "capture_of_a_carrier": {"check_of_the_relaxation_energy": {"method": "r²SCAN+rVV10 in VASP, on its own structures, corrected for each cell's size", "in_the_first_supercell_at_one_k_point_eV": 0.02, "in_114_atoms_with_four_k_points_eV": 0.03}, "charge_before": 0, "captures": "electron", "zero_phonon_line_eV": 1.06, "relaxation_energy_eV": 0.02, "mean_phonon_energy_meV": null, "huang_rhys_factor": null, "classical_barrier_to_nonradiative_capture_eV": null, "emission_peak_if_radiative_eV": 1.04, "emission_width_at_300_K_eV": 0.08}}}, "DD-RSH-CAM": {"method": {"name": "DD-RSH-CAM supercell at one k-point, with the atoms relaxed from where r²SCAN+rVV10 left them after a search in PBEsol, and corrected for its size, with r²SCAN+rVV10's changes of energy in a larger supercell of 114 atoms at four k-points", "program": "Our DFT code, after the semilocal runs in VASP 6.6.1, with our own scripts for the search, the relaxations and the size correction", "known_error": "As it's run here, 20 levels of single acceptors were 0.53 eV from measured ones on average, or 122% of their mean depth, and mostly too deep. We count that as a miss. It gave no value for 4 more, which may be the harder ones. The tests of the method as it's run here weren't blind: the calculation, and our rules for which values count, were refined after results on those cases had been seen, though nothing was fitted to them."}, "values": {"host_band_gap_eV": 1.38, "stable_charges": [0, -1, -2, -3], "transition_levels": [{"charges": "0/-1", "above_valence_band_eV": 0.36, "below_conduction_band_eV": 1.02}, {"charges": "-1/-2", "above_valence_band_eV": 0.6, "below_conduction_band_eV": 0.78}, {"charges": "-2/-3", "above_valence_band_eV": 0.99, "below_conduction_band_eV": 0.39}], "capture_of_a_carrier": {"check_of_the_relaxation_energy": {"method": "r²SCAN+rVV10 in VASP, on its own structures, corrected for each cell's size", "in_the_first_supercell_at_one_k_point_eV": 0.02, "in_114_atoms_with_four_k_points_eV": 0.03}, "charge_before": 0, "captures": "electron", "zero_phonon_line_eV": 1.02, "relaxation_energy_eV": 0.03, "mean_phonon_energy_meV": null, "huang_rhys_factor": null, "classical_barrier_to_nonradiative_capture_eV": null, "emission_peak_if_radiative_eV": 0.99, "emission_width_at_300_K_eV": 0.09}}}}, "formation_energy_from_the_elements_in_mid_gap": {"about": "The guest comes from its element at 0 K, and any atom that it replaces returns to its own, so no compound limits their chemical potentials. The Fermi level is in the middle of HSE06's gap, and each method has its own lowest charge there. The elements have r²SCAN's structures and magnetic orders in each method, but for weak moments and moves worth under 0.05 eV, and any change that r²SCAN found in a larger supercell is added in each, except as the notes on HSE06 say. Unless it's noted otherwise, the r²SCAN and rev-vdW-DF2 values are VASP's, shifted by our DFT code's difference from it on single points in r²SCAN. The HSE06 value comes from the same code and supercells as its levels, with no dispersion forces. The rev-vdW-DF2 value comes from single points in VASP on r²SCAN's structures and spins, at each charge within 0.5 eV of the lowest in r²SCAN. HSE06's and rev-vdW-DF2's formation energies haven't been checked against measurements. HSE06's value rests on elemental La and Mo, and a hybrid is poorly suited to a metal with partly filled d bands."}, "explaining_quantities": {"about": "These are for the first supercell, and the charges that came out stable, except those whose energy is only an estimate. Each functional relaxes from the last one's structure, and stops once it's predicted to gain under 8 meV more (16 in r²SCAN, after its first step), so distances may be a few hundredths of an Å off its own minimum, or still the last one's. One k-point can split bonds that should be equal, by as much as 6% for a soft centre in a narrow gap, and so a splitting of that size doesn't show a real distortion. A guest's move off its site may be false too. Orbitals are Kohn–Sham ones at the supercell's one k-point, which misses the band edges, and count from that functional's own valence-band top with no correction for the cell's charge, so they aren't transition levels. The nearest atoms needn't all be bonded.", "host_band_edges_on_r²SCAN+rVV10's_structure_with_the_mean_potentials_aligned": {"r²SCAN+rVV10": {"valence_band_top_eV": 0.0, "conduction_band_bottom_eV": 0.98}, "HSE06": {"valence_band_top_eV": -0.24, "conduction_band_bottom_eV": 1.15}}, "host_static_permittivity_in_r²SCAN_principal_values": [6.8, 16.4, 16.4], "r²SCAN+rVV10": {"moments_and_shares": "within VASP's atomic spheres", "nearest_atoms_of_the_replaced_atom_Å": {"Se": [2.52, 2.52, 2.53, 2.53, 2.53, 2.53]}, "by_charge": {"0": {"nearest_atoms_Å": {"Se": [2.79, 2.8, 2.8, 2.8, 2.8, 2.8], "Mo": [3.4, 3.41, 3.41, 3.41, 3.42, 3.43]}, "guest_off_its_site_Å": 0.01, "largest_move_of_a_host_atom_Å": 0.29, "the_cell's_moment_μB": 1, "moment_on_the_guest_μB": 0.04, "highest_filled_orbital": {"eV": -0.26, "percent_on_the_guest": 1}, "lowest_empty_orbital": {"eV": 0.08, "percent_on_the_guest": 5}}, "-1": {"no_atom_moved_in_this_functional": true, "nearest_atoms_Å": {"Se": [2.81, 2.81, 2.82, 2.82, 2.82, 2.82], "Mo": [3.4, 3.4, 3.41, 3.41, 3.42, 3.42]}, "guest_off_its_site_Å": 0.0, "largest_move_of_a_host_atom_Å": 0.3, "the_cell's_moment_μB": 2, "moment_on_the_guest_μB": 0.08, "highest_filled_orbital": {"eV": 0.07, "percent_on_the_guest": 4}, "lowest_empty_orbital": {"eV": 0.42, "percent_on_the_guest": 6}}, "-2": {"nearest_atoms_Å": {"Se": [2.79, 2.79, 2.81, 2.81, 2.81, 2.81], "Mo": [3.37, 3.37, 3.39, 3.39, 3.42, 3.42]}, "guest_off_its_site_Å": 0.01, "largest_move_of_a_host_atom_Å": 0.29, "the_cell's_moment_μB": 1, "moment_on_the_guest_μB": 0.03, "highest_filled_orbital": {"eV": 0.43, "percent_on_the_guest": 6}, "lowest_empty_orbital": {"eV": 0.73, "percent_on_the_guest": 4}}, "-3": {"no_atom_moved_in_this_functional": true, "nearest_atoms_Å": {"Se": [2.79, 2.8, 2.81, 2.81, 2.81, 2.82], "Mo": [3.36, 3.37, 3.37, 3.37, 3.39, 3.39]}, "guest_off_its_site_Å": 0.02, "largest_move_of_a_host_atom_Å": 0.29, "the_cell's_moment_μB": 0, "highest_filled_orbital": {"eV": 0.65, "percent_on_the_guest": 6}, "lowest_empty_orbital": {"eV": 1.18, "percent_on_the_guest": 0}}}}, "HSE06": {"moments_and_shares": "Hirshfeld's and Voronoi's, in our DFT code", "nearest_atoms_of_the_replaced_atom_Å": {"Se": [2.51, 2.51, 2.51, 2.51, 2.52, 2.52]}, "by_charge": {"0": {"nearest_atoms_Å": {"Se": [2.8, 2.8, 2.82, 2.82, 2.83, 2.83], "Mo": [3.4, 3.4, 3.42, 3.42, 3.43, 3.44]}, "guest_off_its_site_Å": 0.02, "largest_move_of_a_host_atom_Å": 0.32, "the_cell's_moment_μB": 1, "moment_on_the_guest_μB": 0.07, "highest_filled_orbital": {"eV": -0.31, "percent_on_the_guest": 1}, "lowest_empty_orbital": {"eV": 0.47, "percent_on_the_guest": 7}}, "-1": {"nearest_atoms_Å": {"Se": [2.81, 2.81, 2.81, 2.81, 2.82, 2.82], "Mo": [3.41, 3.41, 3.42, 3.42, 3.42, 3.42]}, "guest_off_its_site_Å": 0.01, "largest_move_of_a_host_atom_Å": 0.31, "the_cell's_moment_μB": 2, "moment_on_the_guest_μB": 0.15, "highest_filled_orbital": {"eV": 0.09, "percent_on_the_guest": 4}, "lowest_empty_orbital": {"eV": 0.84, "percent_on_the_guest": 8}}, "-2": {"nearest_atoms_Å": {"Se": [2.79, 2.79, 2.82, 2.82, 2.82, 2.82], "Mo": [3.37, 3.38, 3.38, 3.39, 3.42, 3.42]}, "guest_off_its_site_Å": 0.01, "largest_move_of_a_host_atom_Å": 0.32, "the_cell's_moment_μB": 1, "moment_on_the_guest_μB": 0.07, "highest_filled_orbital": {"eV": 0.44, "percent_on_the_guest": 7}, "lowest_empty_orbital": {"eV": 1.23, "percent_on_the_guest": 6}}, "-3": {"nearest_atoms_Å": {"Se": [2.79, 2.79, 2.8, 2.8, 2.8, 2.81], "Mo": [3.36, 3.37, 3.37, 3.37, 3.38, 3.39]}, "guest_off_its_site_Å": 0.01, "largest_move_of_a_host_atom_Å": 0.3, "the_cell's_moment_μB": 0, "highest_filled_orbital": {"eV": 0.72, "percent_on_the_guest": 8}, "lowest_empty_orbital": {"eV": 1.52, "percent_on_the_guest": 0}}}}, "DD-RSH-CAM": {"moments_and_shares": "Hirshfeld's and Voronoi's, in our DFT code", "nearest_atoms_of_the_replaced_atom_Å": {"Se": [2.51, 2.51, 2.52, 2.52, 2.52, 2.52]}, "by_charge": {"0": {"nearest_atoms_Å": {"Se": [2.81, 2.81, 2.83, 2.83, 2.84, 2.84], "Mo": [3.4, 3.4, 3.42, 3.42, 3.43, 3.44]}, "guest_off_its_site_Å": 0.02, "largest_move_of_a_host_atom_Å": 0.33, "the_cell's_moment_μB": 1, "moment_on_the_guest_μB": 0.07, "highest_filled_orbital": {"eV": -0.29, "percent_on_the_guest": 1}, "lowest_empty_orbital": {"eV": 0.48, "percent_on_the_guest": 7}}, "-1": {"nearest_atoms_Å": {"Se": [2.81, 2.81, 2.82, 2.82, 2.82, 2.82], "Mo": [3.41, 3.41, 3.42, 3.42, 3.42, 3.42]}, "guest_off_its_site_Å": 0.01, "largest_move_of_a_host_atom_Å": 0.32, "the_cell's_moment_μB": 2, "moment_on_the_guest_μB": 0.15, "highest_filled_orbital": {"eV": 0.09, "percent_on_the_guest": 4}, "lowest_empty_orbital": {"eV": 0.83, "percent_on_the_guest": 8}}, "-2": {"nearest_atoms_Å": {"Se": [2.8, 2.8, 2.83, 2.83, 2.83, 2.83], "Mo": [3.37, 3.37, 3.39, 3.39, 3.42, 3.42]}, "guest_off_its_site_Å": 0.01, "largest_move_of_a_host_atom_Å": 0.32, "the_cell's_moment_μB": 1, "moment_on_the_guest_μB": 0.07, "highest_filled_orbital": {"eV": 0.42, "percent_on_the_guest": 7}, "lowest_empty_orbital": {"eV": 1.21, "percent_on_the_guest": 6}}, "-3": {"nearest_atoms_Å": {"Se": [2.79, 2.8, 2.81, 2.81, 2.81, 2.81], "Mo": [3.36, 3.37, 3.37, 3.37, 3.38, 3.39]}, "guest_off_its_site_Å": 0.01, "largest_move_of_a_host_atom_Å": 0.3, "the_cell's_moment_μB": 0, "highest_filled_orbital": {"eV": 0.68, "percent_on_the_guest": 8}, "lowest_empty_orbital": {"eV": 1.52, "percent_on_the_guest": 0}}}}}, "structure": {"host": {"relaxed_in": "r²SCAN+rVV10", "relaxed_by": "our DFT code", "cell": {"a": 3.305, "c": 13.093}, "sites": [["Mo", "2c", "1/3", "2/3", 0.25], ["Se", "4f", "1/3", "2/3", 0.6234]], "starting_structure": "a calculated one from the Materials Project"}, "defect_in_r²SCAN+rVV10": {"supercell_vectors_Å": [[9.916, 0.0, 0.0], [4.958, 8.588, 0.0], [0.0, 0.0, 13.093]], "the_16_nearest_atoms_from_the_guest_by_charge_Å": {"0": [["Se", 1.87, -1.07, 1.77], ["Se", 1.87, -1.07, -1.78], ["Se", -1.88, -1.07, 1.78], ["Se", -1.88, -1.07, -1.78], ["Se", 0.0, 2.18, -1.76], ["Se", 0.0, 2.17, 1.77], ["Mo", 3.4, -0.04, 0.0], ["Mo", 1.76, -2.92, 0.0], ["Mo", -3.41, -0.04, 0.0], ["Mo", -1.77, -2.92, 0.0], ["Mo", 1.65, 3.0, 0.0], ["Mo", -1.66, 3.0, 0.0], ["Se", 0.0, -3.77, -1.63], ["Se", 0.0, -3.77, 1.63], ["Se", 3.28, 1.91, -1.63], ["Se", 3.28, 1.91, 1.64]], "-1": [["Se", -1.88, -1.09, -1.78], ["Se", -1.88, -1.08, 1.79], ["Se", 1.89, -1.08, 1.78], ["Se", 1.89, -1.08, -1.78], ["Se", 0.01, 2.19, -1.78], ["Se", 0.01, 2.18, 1.79], ["Mo", 1.75, -2.92, 0.0], ["Mo", -1.65, 2.98, 0.01], ["Mo", -3.41, -0.06, 0.0], ["Mo", -1.75, -2.93, 0.0], ["Mo", 1.66, 2.99, 0.01], ["Mo", 3.42, -0.06, 0.0], ["Se", -3.27, 1.9, -1.62], ["Se", 3.28, 1.89, -1.62], ["Se", -3.28, 1.9, 1.63], ["Se", 3.28, 1.89, 1.63]], "-2": [["Se", -1.85, -1.06, 1.79], ["Se", -1.85, -1.06, -1.8], ["Se", 1.88, -1.08, 1.79], ["Se", 0.0, 2.17, 1.79], ["Se", 1.87, -1.07, -1.81], ["Se", 0.0, 2.16, -1.8], ["Mo", 1.71, -2.9, -0.01], ["Mo", -1.66, 2.93, -0.01], ["Mo", -1.73, -2.92, -0.01], ["Mo", -3.39, -0.04, -0.01], ["Mo", 3.42, -0.09, -0.01], ["Mo", 1.63, 3.01, -0.01], ["Se", 3.26, 1.89, 1.61], ["Se", 3.26, 1.89, -1.63], ["Se", 0.0, -3.81, 1.62], ["Se", 0.0, -3.8, -1.64]], "-3": [["Se", -1.85, -1.06, 1.8], ["Se", -1.86, -1.06, -1.81], ["Se", 1.88, -1.06, 1.8], ["Se", 1.88, -1.06, -1.8], ["Se", 0.01, 2.16, 1.8], ["Se", 0.01, 2.17, -1.8], ["Mo", 1.73, -2.88, 0.0], ["Mo", -1.71, -2.9, 0.0], ["Mo", -3.37, -0.03, -0.01], ["Mo", -1.64, 2.95, 0.0], ["Mo", 3.39, -0.05, 0.0], ["Mo", 1.64, 2.96, 0.0], ["Se", 0.02, -3.78, -1.63], ["Se", 0.02, -3.79, 1.63], ["Se", -3.28, 1.92, 1.62], ["Se", -3.28, 1.92, -1.64]]}}}, "notes": {"on all the methods": ["Charges from +1 to −3 were calculated, in a supercell of 54 atoms whose images lie 9.9 Å apart. There, at one mean-value k-point, away from Γ, VASP relaxed 41 defect structures with PBEsol, and then, with r²SCAN+rVV10, the best at each charge that the defect held. A relaxation stops, often at its first step in the second functional, once it is predicted to gain under 4 meV more in the first or 8 meV in the second (16 after its first step), and that gain is counted. One that runs out of steps may have up to 50 meV left. The size correction (after Kumagai and Oba) uses a static permittivity of 6.8 to 16.4 by axis. That correction takes the crystal as uniform, and served for the search's comparisons of sites, structures and spins in PBEsol and r²SCAN+rVV10, and for relaxation energies. For the formation energies and levels it was then replaced, in each functional and supercell, by a like correction for a Gaussian charge in a stack of dielectric slabs, one for each layer, with 0.6 Å of vacuum between them and the same overall permittivities. That includes a dipole across the nearest gap between layers, whose size was matched to the far atoms' potentials. None of the tests against measurements used the slabs. Of the structures in PBEsol, 20 began from random distortions, at charges of +1, 0, −1, −2 and −3. Where PBEsol left other forms near the best there, the lowest few were relaxed in r²SCAN+rVV10 too. That stage found no clearly lower state that is counted.", "This La has its usual valence at a charge of −1, so at −3 the last electrons may be trapped on the host's atoms beside it.", "Only the nearest neighbours are listed, so longer bonds may be left out.", "Every value leaves out spin–orbit coupling, which in r²SCAN+rVV10 hardly changes the host's gap.", "The host was relaxed with its symmetry kept. On a coarser k-mesh that both codes took, VASP's gap with the supercell's PAW files differs from our DFT code's in HSE06 by −0.001 eV (−0.1%), and in DD-RSH-CAM by +0.014 eV (+1.0%).", "DD-RSH-CAM's share of exact exchange comes from the electronic permittivity in r²SCAN, and wasn't made self-consistent. Fitted to the screening in the random-phase approximation on r²SCAN's bands, its inverse range is 1.35 Å⁻¹.", "The search can still miss a lower structure. In 91 settled defects of a random sample, twelve further random starting structures at each charge that they held lowered the least energy at some Fermi level by over 0.1 eV in 11, in r²SCAN's first supercell. The median of those falls was 0.4 eV (17% of the gap), and the largest 1.9 eV. Counting unstable charges too, 27 of 424 states fell by over 0.1 eV. This record's values include no such further random structures.", "To scale any error here, 0.1 eV is 7.2% of this crystal's gap in HSE06. The tests and other runs of ours that the methods' notes cite mostly used earlier builds of the programs."], "on r²SCAN+rVV10": ["Aligned by the mean electrostatic potential, HSE06's valence-band top lies 0.24 eV below r²SCAN+rVV10's, and its conduction-band bottom 0.18 eV above r²SCAN+rVV10's, whose gap is 0.98 eV with the supercell's settings. Unless it is said below, a deep level stays put while those edges move, so its depth changes by that edge's shift.", "With r²SCAN+rVV10, VASP also relaxed the states that are stable or nearly so in a larger supercell, of 114 atoms whose images lie 14.4 Å apart, and corrected them likewise. That changed their energies by −0.58 eV at 0, −0.44 eV at −1, −0.51 eV at −2 and −0.53 eV at −3. In that cell they and the perfect crystal were last relaxed with four k-points in place of one, which by itself changed their energies by up to 0.02 eV. The results include those changes, while the structures and the relaxation that follows a capture are the first cell's. Any other charge takes the change of the nearest one that was repeated. Counting from the valence-band top, the first cell alone gave (0/−1) at 0.27 eV; (−1/−2) at 0.76 eV; (−2/−3) at 1.08 eV. A still larger cell might move (0/−1) and the formation energy by up to as much again, either way. For the charge 0 the larger cell seems to have fallen into a lower form. Relaxed again in r²SCAN+rVV10 from DD-RSH-CAM's structure, the first cell reaches a like one, 0.07 eV below its earlier state. So at that charge r²SCAN+rVV10's structure, orbitals and any capture are that form's, as are any single points on it, while its energy is still the larger cell's.", "Where one more hole or electron leaves the structure and the other spins much as they were, the number of such carriers that are taken to move with their band edge grows by at most one, and beyond the stable charges it doesn't fall. ", "No positive state was found to be stable in the gap (though the crossing (+1/0) lies only 0.23 eV inside the valence band).", "At a charge of −1, with two unpaired electrons and 87% of the atoms' spin on seven Mo, it has 6 Se at 2.81 Å and 6 Mo at 3.41 Å, where Mo had 6 Se at 2.53 Å and 6 Mo at 3.31 Å. At a charge of 0, with one unpaired electron and 90% of the atoms' spin on six Mo, it has 6 Se at 2.80 Å and 2 Mo at 3.41 Å, where Mo had 6 Se at 2.53 Å and 2 Mo at 3.31 Å. At a charge of −2, with one unpaired electron and 65% of the atoms' spin on two Mo, it has 6 Se at 2.79 to 2.81 Å and 4 Mo at 3.37 to 3.39 Å, where Mo had 6 Se at 2.53 Å and 4 Mo at 3.31 Å. At a charge of −3, it has 6 Se at 2.79 to 2.82 Å and 6 Mo at 3.36 to 3.39 Å, where Mo had 6 Se at 2.53 Å and 6 Mo at 3.31 Å.", "At a charge of 0 the defect can capture an electron from the conduction-band bottom, which frees 0.98 eV. The atoms then move, by 0.7 amu^½ Å in mass-weighted distance, and give 0.02 eV to phonons, so the emission peaks at 0.96 eV. They relax too little within the cell for the phonons' energy to be told from noise, but by a classical estimate the band is 0.08 eV wide at half its height at 300 K. As it came, that energy is 26 meV, for a Huang–Rhys factor of 0.9, which is only for information. The two states' parabolas cross 10.4 eV up, which is the classical barrier to capture without light. Any error in HSE06's gap passes into these energies. With so little relaxation the barrier can't be told from noise either. In our tests of an earlier version of this method in GaN, emission peaks were 0.15 to 0.9 eV too low, or 4 to 26% of its gap.", "Each layer's mean position in its plane was held, since in a supercell one defect can make whole layers slide, as it couldn't in a large crystal. Where La has a partly filled d or f shell, its levels are less sure, since r²SCAN misplaces such a shell.", "These further numbers aren't settled. At a charge of −2 the search for a trapped hole found one that is bound by 0.84 eV, but only 21% of it lies on its leading atom. The distortion that traps the hole costs 0.08 eV, so that its light would peak at 0.47 eV.", "At a charge of +1, where it isn't stable, the last carriers may be the band's own, which only so small a cell holds near the defect.", "The chemical potentials rest on energies at 0 K in r²SCAN+rVV10, by our DFT code, of the elements, the host and any competing phases, each relaxed within its symmetry and searched for lower magnetic states in small cells. Those phases were picked from lists of known and predicted crystals by earlier calculations and learned potentials' estimates, so one may have been missed. Unmeasured cells that seem to be only the host with a little of the guest weren't counted.", "The formation energy depends only on the difference between the two chemical potentials, and other pairs may give the same."], "on HSE06": ["Our DFT code then relaxed the perfect cell and five of the defect's structures in HSE06, on the same lattice but without dispersion forces. The perfect cell's atoms moved by up to 0.02 Å, which gained 0.16 eV, and the defect's structures were given the same moves beforehand. The valence-band top and the gap of 1.41 eV are HSE06's by our DFT code for the crystal's own cell, whose atoms were relaxed likewise, but on a k-mesh and with its symmetry kept. That widened the gap by 0.02 eV.", "At each structure's end our DFT code searched for a lower electronic state, with the net spin free. The atoms were held in that search, so it can miss a state that is lower only once they have moved. For the states that count it found none more than 0.03 eV lower.", "With r²SCAN+rVV10, VASP also relaxed the states that are stable or nearly so in a larger supercell, of 114 atoms whose images lie 14.4 Å apart, and corrected them likewise. That changed their energies by −0.58 eV at 0, −0.44 eV at −1, −0.51 eV at −2 and −0.53 eV at −3. In that cell they and the perfect crystal were last relaxed with four k-points in place of one, which by itself changed their energies by up to 0.02 eV. HSE06 wasn't run in that cell, and its energies at those charges are given the same changes. A still larger cell might move a level by up to as much again, either way. Any other charge takes the change of the nearest one that was repeated. An exception is a charge of 0, where HSE06's energy is changed by −0.51 eV instead. There the larger cell seems to have fallen into a lower form that HSE06's cell already has, and whose gain would otherwise count twice. Relaxed in r²SCAN+rVV10 from HSE06's structure, and corrected likewise, the first cell too ends below its earlier energy, by at least the part that is left out.", "No positive state was found to be stable in the gap (though the crossing (+1/0) lies only 0.15 eV inside the valence band).", "At a charge of −1, with two unpaired electrons and 90% of the atoms' spin on seven Mo and one La, it has 6 Se at 2.81 Å and 6 Mo at 3.42 Å, where Mo had 6 Se at 2.51 Å and 6 Mo at 3.31 Å. At a charge of 0, with one unpaired electron and 88% of the atoms' spin on six Mo, it has 6 Se at 2.80 to 2.83 Å and 4 Mo at 3.41 Å, where Mo had 6 Se at 2.51 Å and 4 Mo at 3.31 Å. At a charge of −2, with one unpaired electron and 66% of the atoms' spin on two Mo, it has 6 Se at 2.79 to 2.82 Å and 4 Mo at 3.38 Å, where Mo had 6 Se at 2.51 Å and 4 Mo at 3.31 Å. At a charge of −3, it has 6 Se at 2.80 Å and 6 Mo at 3.37 Å, where Mo had 6 Se at 2.51 Å and 6 Mo at 3.31 Å.", "The defect's own relaxation in HSE06 gained 0.03 eV at +1, 0.02 eV at 0, 0.01 eV at −1, 0.01 eV at −2 and 0.01 eV at −3.", "The atoms then move, by 0.6 amu^½ Å in mass-weighted distance, and give 0.02 eV to phonons, so the emission peaks at 1.04 eV. They relax too little within the cell for the phonons' energy to be told from noise, but by a classical estimate the band is 0.08 eV wide at half its height at 300 K. As it came, that energy is 25 meV, for a Huang–Rhys factor of 1.0, which is only for information. The two states' parabolas cross 11.1 eV up, which is the classical barrier to capture without light. Any error in HSE06's gap passes into these energies. With so little relaxation the barrier can't be told from noise either. This hybrid's light, as it's calculated here, wasn't checked against measurement.", "Each layer's mean position in its plane was held, since in a supercell one defect can make whole layers slide, as it couldn't in a large crystal. Where La has a partly filled d or f shell, its levels are less sure, since its starting structures and spins come from semilocal functionals, and a hybrid too can misplace such a shell.", "At a charge of 0 the larger supercell changed the energy by far more than is usual, so the two cells may have relaxed to different structures, and the energies and levels there are less sure."], "on DD-RSH-CAM": ["Our DFT code then relaxed the perfect cell and five of the defect's structures in DD-RSH-CAM, on the same lattice but without dispersion forces. The perfect cell's atoms moved by up to 0.02 Å, which gained 0.14 eV, and the defect's structures were given the same moves beforehand. The valence-band top and the gap of 1.38 eV are DD-RSH-CAM's by our DFT code for the crystal's own cell, whose atoms were relaxed likewise, but on a k-mesh and with its symmetry kept. That widened the gap by 0.02 eV. DD-RSH-CAM's share of exact exchange falls from 100% at short range to 8% at long range, which is the inverse of the crystal's electronic permittivity, and is half way between at 0.4 Å. Where a band edge is made of d levels whose shell isn't full, DD-RSH-CAM's gap can be far too wide: by 1 to 3 eV in the monoxides from MnO to NiO (Liu et al., 2020, J. Phys.: Condens. Matter 32, 015502). In our tests it is 0.7 eV too wide in TiO₂, whose shell is empty, and in LiCoO₂, whose cobalt has no moment, it is 6.5 eV where HSE06 gives 4.2.", "At each structure's end our DFT code searched for a lower electronic state, with the net spin free. The atoms were held in that search, so it can miss a state that is lower only once they have moved. At a charge of +1 it found a state 0.05 eV lower, with a net moment of 0.0 μB, which isn't counted, since a carrier is in a band or a wide orbital there, which gains too much by exchange with itself in so small a cell.", "With r²SCAN+rVV10, VASP also relaxed the states that are stable or nearly so in a larger supercell, of 114 atoms whose images lie 14.4 Å apart, and corrected them likewise. That changed their energies by −0.58 eV at 0, −0.44 eV at −1, −0.51 eV at −2 and −0.53 eV at −3. In that cell they and the perfect crystal were last relaxed with four k-points in place of one, which by itself changed their energies by up to 0.02 eV. DD-RSH-CAM wasn't run in that cell, and its energies at those charges are given the same changes. A still larger cell might move a level by up to as much again, either way. Any other charge takes the change of the nearest one that was repeated. An exception is a charge of 0, where DD-RSH-CAM's energy is changed by −0.51 eV instead. There the larger cell seems to have fallen into a lower form that DD-RSH-CAM's cell already has, and whose gain would otherwise count twice. Relaxed in r²SCAN+rVV10 from DD-RSH-CAM's structure, and corrected likewise, the first cell too ends below its earlier energy, by at least the part that is left out.", "As the Fermi level rises through the gap, the defect's charge goes from 0 to −1, then −2, then −3. (0/−1) lies 0.36 eV above the valence-band top and 1.02 eV below the conduction-band bottom. (−1/−2) lies 0.60 eV above the valence-band top and 0.78 eV below the conduction-band bottom. (−2/−3) lies 0.99 eV above the valence-band top and 0.39 eV below the conduction-band bottom. No positive state was found to be stable in the gap (though the crossing (+1/0) lies only 0.13 eV inside the valence band).", "That puts (0/−1) 0.98 eV, (−1/−2) 0.70 eV and (−2/−3) 0.33 eV below HSE06's conduction-band bottom.", "At a charge of −1, with two unpaired electrons and 90% of the atoms' spin on seven Mo and one La, it has 6 Se at 2.82 Å and 6 Mo at 3.42 Å, where Mo had 6 Se at 2.51 Å and 6 Mo at 3.31 Å. At a charge of 0, with one unpaired electron and 88% of the atoms' spin on six Mo, it has 6 Se at 2.81 to 2.84 Å and 4 Mo at 3.41 Å, where Mo had 6 Se at 2.51 Å and 4 Mo at 3.31 Å. At a charge of −2, with one unpaired electron and 63% of the atoms' spin on two Mo, it has 6 Se at 2.80 to 2.83 Å and 4 Mo at 3.38 Å, where Mo had 6 Se at 2.51 Å and 4 Mo at 3.31 Å. At a charge of −3, it has 6 Se at 2.81 Å and 6 Mo at 3.37 Å, where Mo had 6 Se at 2.51 Å and 6 Mo at 3.31 Å.", "The defect's own relaxation in DD-RSH-CAM gained 0.03 eV at +1, 0.03 eV at 0, 0.01 eV at −1, 0.02 eV at −2 and 0.01 eV at −3.", "At a charge of 0 the defect can capture an electron from the conduction-band bottom, which frees 1.02 eV. The atoms then move, by 0.6 amu^½ Å in mass-weighted distance, and give 0.03 eV to phonons, so the emission peaks at 0.99 eV. They relax too little within the cell for the phonons' energy to be told from noise, but by a classical estimate the band is 0.09 eV wide at half its height at 300 K. As it came, that energy is 25 meV, for a Huang–Rhys factor of 1.0, which is only for information. The two states' parabolas cross 9.8 eV up, which is the classical barrier to capture without light. Any error in DD-RSH-CAM's gap passes into these energies. With so little relaxation the barrier can't be told from noise either. This hybrid's light, as it's calculated here, wasn't checked against measurement.", "Each layer's mean position in its plane was held, since in a supercell one defect can make whole layers slide, as it couldn't in a large crystal. Where La has a partly filled d or f shell, its levels are less sure, since its starting structures and spins come from semilocal functionals, and a hybrid too can misplace such a shell.", "At a charge of 0 the larger supercell changed the energy by far more than is usual, so the two cells may have relaxed to different structures, and the energies and levels there are less sure."]}, "run_times": ["HSE06 single point, with a search for lower states, in our DFT code, 2 runs (54 atoms): 351 to 498 s each on 8 vCPUs (AMD EPYC).", "HSE06 relaxation, with a search for lower states, in our DFT code, 6 runs (54 atoms): 194 to 3,578 s each on 8 vCPUs (AMD EPYC, Intel Xeon).", "HSE06 band edges of the host in our DFT code (6 atoms): 7 s on 16 vCPUs (AMD EPYC).", "HSE06 relaxation of the host's own cell in our DFT code (6 atoms): 10 s on 8 vCPUs (AMD EPYC).", "HSE06 band edges of the host in our DFT code (6 atoms): 25 s on 8 vCPUs (Intel Xeon).", "DD-RSH-CAM single point, with a search for lower states, in our DFT code, 2 runs (54 atoms): 367 to 1,005 s each on 8 vCPUs (AMD EPYC, Intel Xeon).", "DD-RSH-CAM relaxation, with a search for lower states, in our DFT code, 6 runs (54 atoms): 278 to 5,007 s each on 8 vCPUs (AMD EPYC, Intel Xeon).", "DD-RSH-CAM band edges of the host in our DFT code (6 atoms): 7 s on 16 vCPUs (AMD EPYC).", "DD-RSH-CAM relaxation of the host's own cell in our DFT code (6 atoms): 13 s on 8 vCPUs (AMD EPYC).", "DD-RSH-CAM band edges of the host in our DFT code (6 atoms): 30 s on 8 vCPUs (Intel Xeon).", "HSE06 single point of a reference in our DFT code, 2 runs (1 to 4 atoms): 11 to 62 s each on 8 vCPUs (AMD EPYC).", "r²SCAN+rVV10 single point, with a search for lower states, in our DFT code, 5 runs (54 atoms): 124 to 324 s each on 8 vCPUs (AMD EPYC, Intel Xeon).", "r²SCAN+rVV10 single point of a reference in our DFT code, 2 runs (1 to 4 atoms): 4 to 6 s each on 8 vCPUs (AMD EPYC).", "G₀W₀ of the host in our DFT code (6 atoms): 16 s on 16 vCPUs (AMD EPYC).", "G₀W₀ of a doped supercell in our DFT code (54 atoms): 74 s on 16 vCPUs (AMD EPYC)."]}